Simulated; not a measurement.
{"formula": "TiFe5Co6", "space_group": "Cmmm", "property": "magnetic ground state among collinear orders", "method": {"name": "r²SCAN", "program": "dft", "known_error": "On metals of V to Ni other than oxides and halides in our tests, it told rightly whether a magnet has a net moment or is an antiferromagnet in 82 of 96, made strong magnets' net moments 14% too large on average, and gave moments to 13 of 22 that have no magnetic order. Its competing phases and elements may have used any of our builds. Put on one zero, their energies agreed within 0.13 meV per atom in nine of ten, but about one magnetic run in fifty ended in another state."}, "notes": ["The moments are spins alone, and a site's is that within a sphere whose radius is about 0.4 of its atom's shortest bond.", "A label such as Fe1 counts that element's sites, in the structure's order.", "The polarisation is averaged over about 0.1 eV.", "Moments that are too large can reverse the polarisation's sign, as they do in iron.", "r²SCAN puts the magnetic metals Cr, Fe and Co too low in energy beside many of their compounds, so one that has been made can seem unstable, most of all where that element is among its competing phases.", "In our tests r²SCAN made most magnetic metals' net moments too large, a few by over half. A weak moment can be several times too large, and even a large one may not be real."], "caution": "Some of these results are doubtful; see the notes after them.", "values": {"magnetic_order": "ferrimagnetic", "kind_of_order_is_decided_in_this_method": true, "net_moment_μB_per_formula_unit": 24.8, "magnetisation_T": 2.05, "site_moments_μB": {"Ti": -0.5, "Fe1": 3.1, "Fe2": 3.1, "Fe3": 3.12, "Co1": 1.82, "Co2": 1.89}, "spin_polarisation_at_fermi_level_percent": 8, "list_of_orders": [{"order": "parallel spins on Fe1, Fe2, Fe3, Co1 and Co2 with Ti opposed", "energy_meV_per_magnetic_atom": 0}, {"order": "spins opposed in none of the Co1–Fe3 pairs at 2.45 Å, all of the Co1–Fe1 pairs at 2.46 Å, none of the Co2–Fe2 pairs at 2.46 Å and none of the Co2–Fe3 pairs at 2.46 Å", "energy_meV_per_magnetic_atom": 164}, {"order": "spins opposed in none of the Co1–Fe3 pairs at 2.45 Å, none of the Co1–Fe1 pairs at 2.46 Å, all of the Co2–Fe2 pairs at 2.46 Å and 1/3 of the Co2–Fe3 pairs at 2.46 Å", "energy_meV_per_magnetic_atom": 175}, {"order": "spins opposed in all of the Co1–Fe3 pairs at 2.45 Å, none of the Co1–Fe1 pairs at 2.46 Å, all of the Co2–Fe2 pairs at 2.46 Å and 2/3 of the Co2–Fe3 pairs at 2.46 Å (1.5 μB on Co)", "energy_meV_per_magnetic_atom": 306}]}, "structure": {"cell": {"a": 4.042, "b": 12.144, "c": 5.739}, "sites": [["Ti", "2a", 0, 0, 0], ["Fe", "2d", 0, 0, 0.5], ["Fe", "4i", 0, 0.3321, 0], ["Fe", "4j", 0, 0.3342, 0.5], ["Co", "4l", 0, 0.5, 0.2562], ["Co", "8n", 0, 0.1687, 0.2532]], "relaxed_in": "r²SCAN", "starting_structure": "a calculated one from the Alexandria database"}, "ground_state": {"method": "r²SCAN", "program": "dft", "energy_above_hull_meV_per_atom": 20}, "notes_on_the_results": {"notes": ["By their coarse meshes of k-points, the list's energies can be several meV off.", "This is the lowest state found from 37 collinear starts. The list's distances and energies, per Fe or Co atom, are from rougher runs with fewer k-points, on the structure relaxed from parallel spins. With the two compared states relaxed and with the full k-points, the best other state whose large spins aren't parallel lies 153 meV per Fe or Co atom higher. The list leaves out further states, from +225 up."]}}